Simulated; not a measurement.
{"formula": "Nb3Mo3SnSi", "space_group": "R3", "property": "plasma frequency and Fermi velocity", "method": {"name": "r²SCAN", "program": "The DFT code and BoltzTraP2 26.3.1", "known_error": "In our tests on 28 metals, its plasma frequencies missed the measured ones by 13% in the median and were mostly too high, most of all in the magnets Fe and FeSn, at 1.7 and 2.6 times the measured."}, "notes": ["BoltzTraP2 interpolated the bands from 250 irreducible k-points. The sums over the Fermi surface are at 300 K, without spin–orbit coupling. The plasma frequency is Drude's, unscreened. All electrons are taken to have one mean free path λ, which isn't calculated. Correlations that make electrons heavier are left out.", "The remaining notes are on the crystal's structure and ground state.", "r²SCAN puts grey tin, the reference for Sn, about 0.1 eV per atom too far below white tin, the metal (against the real difference in Mehl et al., arXiv:2010.07168). So a metal's formation energy can be about 0.1 eV too high for each Sn atom, as our fit to measured intermetallics also finds, with a wide scatter. That changes its energy above the hull only where elemental Sn is a competing phase."], "values": {"plasma_frequency_eV": 2.93, "rms_fermi_velocity_1e5_m_per_s": 3.77, "resistivity_times_mean_free_path_1e-16_ohm_m2": 22.3, "lowest_plasma_frequency_eV": 2.92, "highest_plasma_frequency_eV": 2.95, "resistivity_times_mean_free_path_along_best_axis_1e-16_ohm_m2": 21.6, "resistivity_times_mean_free_path_along_worst_axis_1e-16_ohm_m2": 22.7}, "structure": {"cell": {"a": 7.198, "c": 8.831}, "sites": [["Nb", "9b", 0.0047, 0.7513, 0], ["Mo", "9b", 0.0855, 0.4159, 0.1629], ["Sn", "3a", 0, 0, 0.7469], ["Si", "3a", 0, 0, 0.248]], "relaxed_in": "r²SCAN", "starting_structure": "a calculated one from the Materials Project"}, "ground_state": {"method": "r²SCAN", "program": "dft", "energy_above_hull_meV_per_atom": 41, "magnetic_order": "none"}, "notes_on_the_results": {"notes": ["The plasma frequency is 2.92 eV in the ab plane and 2.95 along c, with a root mean square of 2.93. On their own k-mesh, these sums have 0.38 states per eV and atom at the Fermi level.", "The resistivity times λ is 22.7 × 10⁻¹⁶ Ω m² in the ab plane and 21.6 along c, with a harmonic mean of 22.3."]}, "run_times": {"this_property": ["r²SCAN single point with band energies, 3 runs (8 atoms, 432 k-points): from 10 s (bands at 112 k-points) to 18 s (bands at 320 k-points) on 16 vCPUs (AMD EPYC), summing to 41 s.", "BoltzTraP2, band interpolation and Boltzmann transport, 2 runs (8 atoms, 7 bands): 4 s (112 irreducible k-points) and 4 s (250 irreducible k-points) on 4 vCPUs (AMD EPYC).", "Together these used 11 vCPU-minutes."]}}